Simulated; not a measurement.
{"subject": "Diffusion of Li along the (11-22)[1-100] symmetric tilt boundary of Ru (hcp)", "series": ["Solutes and the host's own atoms diffusing along the (11-22)[1-100] symmetric tilt boundary of Ru (hcp), in which the moving element changes", "Diffusion of Li along grain boundaries of Ru (hcp), in which the boundary changes", "Diffusion of Li along the (11-22)[1-100] symmetric tilt boundary of metals, in which the host changes"], "method": "Plane-wave PAW r²SCAN, at a cutoff of 450 eV, with no spin–orbit coupling, zero-point energy, tunnelling or entropy. The periodic cell has 176 sites and one defect, 10.1 Å from its images. Its size is fixed, as are the atoms at its second boundary, 12.7 Å away. The perfect crystal's cell has 96 sites, and meshes that are about as dense. A learned potential proposed the defect's forms and the hops between them, some of several atoms at once, within about 4.5 Å of the boundary. An optimiser of ours then relaxed on r²SCAN's forces the forms that might be lowest, and the forms and saddles of the lowest routes, aiming at 0.03 eV/Å, on 4 k-points and with a Gaussian smearing of 0.25 eV. Those runs had no spin. It passed by those of the host's hops that the potential, corrected by the case's DFT results, put about 0.3 eV or more under their route's top. Hops in which atoms pass from site to site in a ring round the cell were left out. Each relaxed hop was traced from end to end, in steps that move no atom by more than about 1 Å, so a short one may have no points but its ends and its top. No frequencies were calculated. Each energy is a single point on 25 k-points, with a search for lower electronic states, extrapolated from a smearing of 0.15 eV. There the program solves a few k-points and interpolates to the rest, and the search's trials take a coarser mesh. The other methods are such single points on r²SCAN's deciding structures, on 25 k-points, scaled to their own volume of Ru: PBEsol (360 eV, lengths × 0.9954) and RPBE (360 eV, lengths × 1.0116). Lengths, charges and moments are r²SCAN's. A route is a chain of hops that carries Li on without end, at least partly along the named direction, and its migration barrier is its highest point over that defect's lowest form. A guest and its vacancy or extra atom travel together, within about half the cell's width, so routes on which they part are left out. Each activation energy counts from the lowest state in its own cell, so where the boundary binds the mover it can have a higher one than the crystal and still carry more. An activation energy adds the cost of forming that defect from the lowest state of Li in the same cell, with the host's atoms taken from or given to the perfect crystal.", "known_errors": "In random cases without a gap, a second search, twice as hard and on another potential, changed the easiest direction's value by 0.03 eV on average (2% of the mean value), and by over 0.1 eV in 4 of 32, and the other direction's by 0.02 eV on average (1% of the mean value), and by over 0.1 eV in 3 of 32. In tests, mostly of metals' grain boundaries, a new search in a cell of about twice the area changed the easiest direction's value by 0.15 eV on average (8% of the mean value), and by over 0.1 eV in 7 of 12, and the other direction's by 0.13 eV on average (6% of the mean value), and by over 0.1 eV in 3 of 11. One ordered boundary or interface at 0 K isn't a real one, which is more disordered and has many routes.", "lab_check": "This sort missed its lab check, of activation energies in metals. Differences between guests in one metal were off by 0.41 eV, or 148% of their measured size. Differences between metals' self-diffusion were off by 0.50 eV, or 54% of their measured size. Most guests' measurements are of the triple product, which includes segregation, and were compared with the route's top over the guest in the perfect crystal. The median of three of our higher-energy boundaries stood for a polycrystal. Each was taken in its easiest direction, though a real polycrystal needs the harder ones too.", "clean_boundary": {"method": "r²SCAN", "crystal": "hcp", "disorientation_deg": 64.8, "energy_J_m2": 0.768, "excess_volume_A": 0.13, "work_of_separation_J_m2": 6.07, "roomiest_hole_radius_A": 2.03, "roomiest_hole_radius_in_the_bulk_A": 1.89, "repeat_in_coincidence_cells": 1, "found_by": "A search of 2,347 trials on interatomic potentials, ranked by the learned PET-MAD, varied the grains' slide, the boundary's number of atoms and its repeat, at the crystal's composition. r²SCAN relaxed the lowest candidates, and this is the lowest of those that ended soundly, or the simplest that ties with it."}, "in_the_perfect_crystal": [{"defect": "Li on a site", "searched": {"PET-MAD": {"starts": 5, "forms": 1}, "r²SCAN": {"forms": 1}}, "forms": [{"form": "A", "Li": {"neighbours_A": {"Ru": [2.65, 2.65, 2.65, 2.65, 2.65, 2.65, 2.71, 2.71, 2.71, 2.71, 2.71, 2.72]}, "next_atom_beyond_those_A": 3.77, "Voronoi_volume_A3": 13.6, "from_the_nearest_Ru_site_A": 0.0, "Bader_charge_e": 0.83}, "over_the_lowest_form_eV": {"r²SCAN": 0.0}}], "lowest_form_over_the_lowest_state_of_Li_here_eV": {"r²SCAN": 0.0, "PBEsol": 0.0, "RPBE": 0.0}}, {"defect": "Li in place of Ru, with one Ru vacancy", "searched": {"PET-MAD": {"starts": 40, "forms": 9, "paths": 34}, "r²SCAN": {"forms": 8, "paths": 2, "further_tops_looked_at": 3}}, "forms": [{"form": "A", "Li": {"neighbours_A": {"Ru": [2.62, 2.62, 2.67, 2.67, 2.67, 2.7, 2.7, 2.7, 2.7, 2.75, 2.75]}, "next_atom_beyond_those_A": 3.71, "Voronoi_volume_A3": 14.9, "from_the_nearest_Ru_site_A": 0.07, "Bader_charge_e": 0.83}, "emptiest_Ru_site_before_it_was_emptied": {"neighbours_A": {"Ru": [2.64, 2.64, 2.64, 2.64, 2.64, 2.64, 2.7, 2.7, 2.7, 2.7, 2.7, 2.7]}, "next_atom_beyond_those_A": 3.78, "Voronoi_volume_A3": 13.5}, "nearest_atom_to_that_site_now_A": 2.57, "Li_to_that_A": 2.57, "over_the_lowest_form_eV": {"r²SCAN": 0.0}}, {"form": "B", "Li": {"neighbours_A": {"Ru": [2.64, 2.64, 2.64, 2.64, 2.67, 2.67, 2.69, 2.71, 2.73, 2.74, 2.79]}, "next_atom_beyond_those_A": 3.71, "Voronoi_volume_A3": 14.9, "from_the_nearest_Ru_site_A": 0.06, "Bader_charge_e": 0.83}, "emptiest_Ru_site_before_it_was_emptied": {"neighbours_A": {"Ru": [2.64, 2.64, 2.64, 2.64, 2.64, 2.64, 2.7, 2.7, 2.7, 2.7, 2.7, 2.7]}, "next_atom_beyond_those_A": 3.78, "Voronoi_volume_A3": 13.5}, "nearest_atom_to_that_site_now_A": 2.6, "Li_to_that_A": 2.65, "over_the_lowest_form_eV": {"r²SCAN": 0.06}}, {"form": "C", "Li": {"neighbours_A": {"Ru": [2.65, 2.65, 2.65, 2.65, 2.66, 2.66, 2.7, 2.7, 2.72, 2.72, 2.72, 2.72]}, "next_atom_beyond_those_A": 3.76, "Voronoi_volume_A3": 13.6, "from_the_nearest_Ru_site_A": 0.02, "Bader_charge_e": 0.83}, "emptiest_Ru_site_before_it_was_emptied": {"neighbours_A": {"Ru": [2.64, 2.64, 2.64, 2.64, 2.64, 2.64, 2.7, 2.7, 2.7, 2.7, 2.7, 2.7]}, "next_atom_beyond_those_A": 3.78, "Voronoi_volume_A3": 13.5}, "nearest_atom_to_that_site_now_A": 2.61, "Li_to_that_A": 4.7, "over_the_lowest_form_eV": {"r²SCAN": 0.1}}], "lowest_form_over_the_lowest_state_of_Li_here_eV": {"r²SCAN": 2.66, "PBEsol": 2.86, "RPBE": 2.48}, "main_hops": [{"hop": 1, "between_forms": ["A", "A"], "atoms_that_move_A": [["Li", 2.5]], "Li_at_the_top": {"neighbours_A": {"Ru": [2.41, 2.42, 2.42, 2.42]}, "next_atom_beyond_those_A": 2.97, "Voronoi_volume_A3": 17.0, "Bader_charge_e": 0.84}, "top_over_its_two_ends_eV": {"r²SCAN": [0.62, 0.62]}, "top_over_the_lowest_form_eV": {"r²SCAN": 0.62}}, {"hop": 2, "between_forms": ["A", "B"], "atoms_that_move_A": [["Ru", 2.64]], "Ru_at_the_top": {"neighbours_A": {"Li": [2.4], "Ru": [2.4, 2.47, 2.5]}, "next_atom_beyond_those_A": 2.84, "Voronoi_volume_A3": 17.1, "Bader_charge_e": -0.05}, "top_over_its_two_ends_eV": {"r²SCAN": [1.96, 1.9]}, "top_over_the_lowest_form_eV": {"r²SCAN": 1.96}}], "lowest_route_in_any_direction": {"hops_in_a_repeat": 6, "repeat_A": 4.26, "highest_hop": 2, "migration_barrier_eV": {"r²SCAN": 1.96, "PBEsol": 2.02, "RPBE": 1.83}}}, {"defect": "Li as an interstitial, or on a site beside an interstitial Ru atom", "searched": {"PET-MAD": {"starts": 35, "forms": 1, "paths": 8}, "r²SCAN": {"forms": 1, "paths": 1}}, "forms": [{"form": "A", "Li": {"neighbours_A": {"Ru": [2.07, 2.07, 2.07, 2.07, 2.07, 2.08]}, "next_atom_beyond_those_A": 3.3, "Voronoi_volume_A3": 8.9, "from_the_nearest_Ru_site_A": 1.89, "Bader_charge_e": 0.74}, "over_the_lowest_form_eV": {"r²SCAN": 0.0}}], "lowest_form_over_the_lowest_state_of_Li_here_eV": {"r²SCAN": 3.49, "PBEsol": 3.54, "RPBE": 3.48}, "main_hops": [{"hop": 1, "between_forms": ["A", "A"], "atoms_that_move_A": [["Li", 2.13]], "Li_at_the_top": {"neighbours_A": {"Ru": [1.91, 1.91, 1.92]}, "next_atom_beyond_those_A": 2.62, "Voronoi_volume_A3": 9.8, "Bader_charge_e": 0.76}, "top_over_its_two_ends_eV": {"r²SCAN": [0.9, 0.9]}, "top_over_the_lowest_form_eV": {"r²SCAN": 0.9}}], "lowest_route_in_any_direction": {"hops_in_a_repeat": 2, "repeat_A": 4.26, "highest_hop": 1, "migration_barrier_eV": {"r²SCAN": 0.9, "PBEsol": 0.92, "RPBE": 0.85}}}], "at_the_boundary": [{"defect": "Li on a site", "searched": {"PET-MAD": {"starts": 20, "forms": 4}, "r²SCAN": {"forms": 4}}, "forms": [{"form": "A", "Li": {"height_A": 0.0, "neighbours_A": {"Ru": [2.62, 2.7, 2.7, 2.72, 2.72, 2.73, 2.73, 2.73, 2.74, 2.74, 2.76, 2.77]}, "next_atom_beyond_those_A": 3.74, "Voronoi_volume_A3": 14.4, "from_the_nearest_Ru_site_A": 0.07, "Bader_charge_e": 0.84}, "over_the_lowest_form_eV": {"r²SCAN": 0.0}}, {"form": "B", "Li": {"height_A": 1.28, "neighbours_A": {"Ru": [2.51, 2.6, 2.62, 2.64, 2.65, 2.67, 2.68, 2.69, 2.69, 2.75, 2.78]}, "next_atom_beyond_those_A": 3.64, "Voronoi_volume_A3": 13.9, "from_the_nearest_Ru_site_A": 0.03, "Bader_charge_e": 0.83}, "over_the_lowest_form_eV": {"r²SCAN": 0.05}}], "lowest_form_over_the_lowest_state_of_Li_here_eV": {"r²SCAN": 0.0, "PBEsol": 0.0, "RPBE": 0.0}}, {"defect": "Li in place of Ru, with one Ru vacancy", "searched": {"PET-MAD": {"starts": 164, "forms": 137, "paths": 474}, "r²SCAN": {"forms": 28, "paths": 21, "further_tops_looked_at": 18}}, "forms": [{"form": "A", "Li": {"height_A": 0.86, "neighbours_A": {"Ru": [2.6, 2.6, 2.64, 2.68, 2.68, 2.78, 2.82, 2.89, 2.9, 3.02]}, "next_atom_beyond_those_A": 3.31, "Voronoi_volume_A3": 17.0, "from_the_nearest_Ru_site_A": 0.4, "Bader_charge_e": 0.85}, "emptiest_Ru_site_before_it_was_emptied": {"height_A": 1.25, "neighbours_A": {"Ru": [2.5, 2.61, 2.63, 2.65, 2.65, 2.67, 2.67, 2.67, 2.68, 2.75, 2.76]}, "next_atom_beyond_those_A": 3.64, "Voronoi_volume_A3": 13.8}, "nearest_atom_to_that_site_now_A": 2.11, "Li_to_that_A": 2.11, "over_the_lowest_form_eV": {"r²SCAN": 0.0}}, {"form": "B", "Li": {"height_A": 1.23, "neighbours_A": {"Ru": [2.48, 2.58, 2.6, 2.64, 2.68, 2.69, 2.71, 2.81, 2.84, 2.89]}, "next_atom_beyond_those_A": 3.36, "Voronoi_volume_A3": 15.7, "from_the_nearest_Ru_site_A": 0.22, "Bader_charge_e": 0.84}, "emptiest_Ru_site_before_it_was_emptied": {"height_A": 1.25, "neighbours_A": {"Ru": [2.5, 2.61, 2.63, 2.65, 2.65, 2.67, 2.67, 2.67, 2.68, 2.75, 2.76]}, "next_atom_beyond_those_A": 3.64, "Voronoi_volume_A3": 13.8}, "nearest_atom_to_that_site_now_A": 2.35, "Li_to_that_A": 2.43, "over_the_lowest_form_eV": {"r²SCAN": 0.11}}, {"form": "C", "Li": {"height_A": 1.24, "neighbours_A": {"Ru": [2.47, 2.55, 2.57, 2.69, 2.7, 2.76, 2.8, 2.8, 2.8, 2.84]}, "next_atom_beyond_those_A": 3.36, "Voronoi_volume_A3": 15.7, "from_the_nearest_Ru_site_A": 0.23, "Bader_charge_e": 0.84}, "emptiest_Ru_site_before_it_was_emptied": {"height_A": 1.25, "neighbours_A": {"Ru": [2.5, 2.61, 2.63, 2.65, 2.65, 2.67, 2.67, 2.67, 2.68, 2.75, 2.76]}, "next_atom_beyond_those_A": 3.64, "Voronoi_volume_A3": 13.8}, "nearest_atom_to_that_site_now_A": 2.36, "Li_to_that_A": 2.42, "over_the_lowest_form_eV": {"r²SCAN": 0.13}}, {"form": "D", "Li": {"height_A": 1.32, "neighbours_A": {"Ru": [2.47, 2.55, 2.61, 2.62, 2.63, 2.65, 2.66, 2.67, 2.68, 2.78, 2.78]}, "next_atom_beyond_those_A": 3.64, "Voronoi_volume_A3": 13.5, "from_the_nearest_Ru_site_A": 0.08, "Bader_charge_e": 0.83}, "emptiest_Ru_site_before_it_was_emptied": {"height_A": 1.25, "neighbours_A": {"Ru": [2.5, 2.61, 2.63, 2.65, 2.65, 2.67, 2.67, 2.67, 2.68, 2.75, 2.76]}, "next_atom_beyond_those_A": 3.64, "Voronoi_volume_A3": 13.8}, "nearest_atom_to_that_site_now_A": 2.37, "Li_to_that_A": 3.71, "over_the_lowest_form_eV": {"r²SCAN": 0.36}}, {"form": "E", "Li": {"height_A": 1.25, "neighbours_A": {"Ru": [2.51, 2.59, 2.64, 2.65, 2.65, 2.68, 2.69, 2.69, 2.72, 2.79]}, "next_atom_beyond_those_A": 3.59, "Voronoi_volume_A3": 15.3, "from_the_nearest_Ru_site_A": 0.04, "Bader_charge_e": 0.83}, "emptiest_Ru_site_before_it_was_emptied": {"height_A": 0.0, "neighbours_A": {"Ru": [2.65, 2.65, 2.67, 2.67, 2.69, 2.69, 2.73, 2.73, 2.75, 2.75, 2.76, 2.76]}, "next_atom_beyond_those_A": 3.81, "Voronoi_volume_A3": 14.2}, "nearest_atom_to_that_site_now_A": 2.59, "Li_to_that_A": 2.71, "over_the_lowest_form_eV": {"r²SCAN": 0.47}}, {"form": "F", "Li": {"height_A": 1.28, "neighbours_A": {"Ru": [2.5, 2.59, 2.61, 2.63, 2.65, 2.67, 2.67, 2.68, 2.69, 2.78, 2.79]}, "next_atom_beyond_those_A": 3.63, "Voronoi_volume_A3": 13.9, "from_the_nearest_Ru_site_A": 0.04, "Bader_charge_e": 0.83}, "emptiest_Ru_site_before_it_was_emptied": {"height_A": 0.0, "neighbours_A": {"Ru": [2.65, 2.65, 2.67, 2.67, 2.69, 2.69, 2.73, 2.73, 2.75, 2.75, 2.76, 2.76]}, "next_atom_beyond_those_A": 3.81, "Voronoi_volume_A3": 14.2}, "nearest_atom_to_that_site_now_A": 2.59, "Li_to_that_A": 4.69, "over_the_lowest_form_eV": {"r²SCAN": 0.57}}, {"form": "G", "Li": {"height_A": 0.07, "neighbours_A": {"Ru": [2.61, 2.7, 2.72, 2.72, 2.73, 2.74, 2.74, 2.75, 2.76, 2.78, 2.8]}, "next_atom_beyond_those_A": 3.7, "Voronoi_volume_A3": 15.8, "from_the_nearest_Ru_site_A": 0.13, "Bader_charge_e": 0.84}, "emptiest_Ru_site_before_it_was_emptied": {"height_A": 2.32, "neighbours_A": {"Ru": [2.61, 2.65, 2.65, 2.65, 2.66, 2.67, 2.68, 2.69, 2.71, 2.72, 2.73, 2.73]}, "next_atom_beyond_those_A": 3.73, "Voronoi_volume_A3": 13.6}, "nearest_atom_to_that_site_now_A": 2.58, "Li_to_that_A": 2.62, "over_the_lowest_form_eV": {"r²SCAN": 0.62}}, {"form": "H", "Li": {"height_A": 2.26, "neighbours_A": {"Ru": [2.64, 2.66, 2.66, 2.66, 2.68, 2.68, 2.69, 2.7, 2.74, 2.75, 2.79]}, "next_atom_beyond_those_A": 3.68, "Voronoi_volume_A3": 15.1, "from_the_nearest_Ru_site_A": 0.07, "Bader_charge_e": 0.83}, "emptiest_Ru_site_before_it_was_emptied": {"height_A": 0.0, "neighbours_A": {"Ru": [2.65, 2.65, 2.67, 2.67, 2.69, 2.69, 2.73, 2.73, 2.75, 2.75, 2.76, 2.76]}, "next_atom_beyond_those_A": 3.81, "Voronoi_volume_A3": 14.2}, "nearest_atom_to_that_site_now_A": 2.62, "Li_to_that_A": 2.67, "over_the_lowest_form_eV": {"r²SCAN": 0.69}}], "lowest_form_over_the_lowest_state_of_Li_here_eV": {"r²SCAN": 2.06, "PBEsol": 2.22, "RPBE": 1.91}, "main_hops": [{"hop": 1, "between_forms": ["C", "B"], "atoms_that_move_A": [["Li", 2.2]], "Li_at_the_top": {"height_A": 1.08, "neighbours_A": {"Ru": [2.43, 2.46, 2.5, 2.61, 2.64]}, "next_atom_beyond_those_A": 2.9, "Voronoi_volume_A3": 16.9, "Bader_charge_e": 0.84}, "top_over_its_two_ends_eV": {"r²SCAN": [0.15, 0.16]}, "top_over_the_lowest_form_eV": {"r²SCAN": 0.27}}, {"hop": 2, "between_forms": ["G", "H"], "atoms_that_move_A": [["Li", 2.55]], "Li_at_the_top": {"height_A": 1.22, "neighbours_A": {"Ru": [2.38, 2.45, 2.49, 2.52]}, "next_atom_beyond_those_A": 2.84, "Voronoi_volume_A3": 17.6, "Bader_charge_e": 0.84}, "top_over_its_two_ends_eV": {"r²SCAN": [0.58, 0.52]}, "top_over_the_lowest_form_eV": {"r²SCAN": 1.21}}, {"hop": 3, "between_forms": ["D", "C"], "atoms_that_move_A": [["Ru", 2.24]], "Ru_at_the_top": {"height_A": 0.04, "neighbours_A": {"Ru": [2.48, 2.52, 2.61, 2.81, 2.84, 2.84], "Li": [2.84]}, "next_atom_beyond_those_A": 3.24, "Voronoi_volume_A3": 17.8, "Bader_charge_e": 0.07, "moment_muB": 1.02}, "top_over_its_two_ends_eV": {"r²SCAN": [0.99, 1.23]}, "top_over_the_lowest_form_eV": {"r²SCAN": 1.35}}, {"hop": 4, "between_forms": ["A", "D"], "atoms_that_move_A": [["Ru", 2.48]], "Ru_at_the_top": {"height_A": 1.0, "neighbours_A": {"Ru": [2.45, 2.46, 2.53, 2.56, 2.73, 2.84], "Li": [2.59]}, "next_atom_beyond_those_A": 3.15, "Voronoi_volume_A3": 16.7, "Bader_charge_e": -0.04}, "top_over_its_two_ends_eV": {"r²SCAN": [1.46, 1.1]}, "top_over_the_lowest_form_eV": {"r²SCAN": 1.46}}, {"hop": 5, "between_forms": ["one that isn't listed", "one that isn't listed"], "atoms_that_move_A": [["Ru", 2.75]], "Ru_at_the_top": {"height_A": 0.68, "neighbours_A": {"Ru": [2.35, 2.43, 2.45]}, "next_atom_beyond_those_A": 2.84, "Voronoi_volume_A3": 17.7, "Bader_charge_e": 0.06}, "top_over_the_lowest_form_eV": {"r²SCAN": 1.92}}, {"hop": 6, "between_forms": ["G", "one that isn't listed"], "atoms_that_move_A": [["Ru", 2.68]], "Ru_at_the_top": {"height_A": 1.81, "neighbours_A": {"Ru": [2.42, 2.42, 2.45], "Li": [2.53]}, "next_atom_beyond_those_A": 2.81, "Voronoi_volume_A3": 16.7, "Bader_charge_e": -0.05}, "top_over_the_lowest_form_eV": {"r²SCAN": 1.95}}, {"hop": 7, "between_forms": ["F", "E"], "atoms_that_move_A": [["Ru", 2.57]], "Ru_at_the_top": {"height_A": 0.0, "neighbours_A": {"Ru": [2.48, 2.49, 2.67, 2.67, 2.68, 2.68, 2.74, 2.74]}, "next_atom_beyond_those_A": 3.47, "Voronoi_volume_A3": 17.5, "Bader_charge_e": 0.05, "moment_muB": 0.6}, "top_over_its_two_ends_eV": {"r²SCAN": [1.39, 1.49]}, "top_over_the_lowest_form_eV": {"r²SCAN": 1.96}}, {"hop": 8, "between_forms": ["F", "one that isn't listed"], "atoms_that_move_A": [["Ru", 2.73]], "Ru_at_the_top": {"height_A": 0.7, "neighbours_A": {"Ru": [2.35, 2.45, 2.48]}, "next_atom_beyond_those_A": 2.77, "Voronoi_volume_A3": 17.5, "Bader_charge_e": 0.11}, "top_over_the_lowest_form_eV": {"r²SCAN": 1.96}}], "lowest_route_along_[1-100]": {"hops_in_a_repeat": 28, "repeat_A": {"[1-100]": 4.68, "[11-2-3]": 5.05}, "highest_hop": 8, "migration_barrier_eV": {"r²SCAN": 1.96, "PBEsol": 2.05, "RPBE": 1.84}}, "lowest_route_along_[11-2-3]": {"hops_in_a_repeat": 10, "repeat_A": {"[1-100]": 0.0, "[11-2-3]": 5.05}, "highest_hop": 4, "migration_barrier_eV": {"r²SCAN": 1.46, "PBEsol": 1.51, "RPBE": 1.36}}}, {"defect": "Li as an interstitial, or on a site beside an interstitial Ru atom", "searched": {"PET-MAD": {"starts": 132, "forms": 28, "paths": 292}, "r²SCAN": {"forms": 2, "paths": 4, "further_tops_looked_at": 6}}, "forms": [{"form": "A", "Li": {"height_A": 0.0, "neighbours_A": {"Ru": [2.15, 2.17, 2.19, 2.19, 2.2, 2.2, 2.55, 2.55]}, "next_atom_beyond_those_A": 2.96, "Voronoi_volume_A3": 9.5, "from_the_nearest_Ru_site_A": 1.96, "Bader_charge_e": 0.77}, "over_the_lowest_form_eV": {"r²SCAN": 0.0}}, {"form": "B", "Li": {"height_A": 1.67, "neighbours_A": {"Ru": [2.05, 2.07, 2.07, 2.11, 2.13, 2.19]}, "next_atom_beyond_those_A": 3.04, "Voronoi_volume_A3": 9.3, "from_the_nearest_Ru_site_A": 1.78, "Bader_charge_e": 0.75}, "over_the_lowest_form_eV": {"r²SCAN": 2.16}}], "lowest_form_over_the_lowest_state_of_Li_here_eV": {"r²SCAN": 1.41, "PBEsol": 1.36, "RPBE": 1.45}, "main_hops": [{"hop": 1, "between_forms": ["A", "A"], "atoms_that_move_A": [["Li", 3.14]], "Li_at_the_top": {"height_A": 0.0, "neighbours_A": {"Ru": [2.03, 2.03, 2.04, 2.17, 2.17]}, "next_atom_beyond_those_A": 3.15, "Voronoi_volume_A3": 11.2, "Bader_charge_e": 0.76}, "top_over_its_two_ends_eV": {"r²SCAN": [2.65, 2.65]}, "top_over_the_lowest_form_eV": {"r²SCAN": 2.65}}, {"hop": 2, "between_forms": ["A", "B"], "atoms_that_move_A": [["Li", 2.9]], "Li_at_the_top": {"height_A": 1.45, "neighbours_A": {"Ru": [2.05, 2.09, 2.24, 2.26, 2.33]}, "next_atom_beyond_those_A": 2.62, "Voronoi_volume_A3": 11.2, "Bader_charge_e": 0.78}, "top_over_its_two_ends_eV": {"r²SCAN": [2.85, 0.68]}, "top_over_the_lowest_form_eV": {"r²SCAN": 2.85}}, {"hop": 3, "between_forms": ["A", "B"], "atoms_that_move_A": [["Li", 3.03]], "Li_at_the_top": {"height_A": 1.13, "neighbours_A": {"Ru": [1.97, 2.04, 2.1]}, "next_atom_beyond_those_A": 2.35, "Voronoi_volume_A3": 10.4, "Bader_charge_e": 0.77}, "top_over_its_two_ends_eV": {"r²SCAN": [2.87, 0.71]}, "top_over_the_lowest_form_eV": {"r²SCAN": 2.87}}], "lowest_route_along_[1-100]": {"hops_in_a_repeat": 2, "repeat_A": {"[1-100]": 4.68, "[11-2-3]": 0.0}, "highest_hop": 3, "migration_barrier_eV": {"r²SCAN": 2.87, "PBEsol": 3.0, "RPBE": 2.68}}, "lowest_route_along_[11-2-3]": {"hops_in_a_repeat": 2, "repeat_A": {"[1-100]": 0.0, "[11-2-3]": 5.05}, "highest_hop": 1, "migration_barrier_eV": {"r²SCAN": 2.65, "PBEsol": 2.73, "RPBE": 2.48}}}], "result": {"in the perfect crystal": {"carried_in_r²SCAN_by": "Li as an interstitial, or on a site beside an interstitial Ru atom", "activation_energy_eV": {"r²SCAN": 4.4, "PBEsol": 4.46, "RPBE": 4.32}}, "along [1-100]": {"carried_in_r²SCAN_by": "Li in place of Ru, with one Ru vacancy", "activation_energy_eV": {"r²SCAN": 4.02, "PBEsol": 4.27, "RPBE": 3.75}}, "along [11-2-3]": {"carried_in_r²SCAN_by": "Li in place of Ru, with one Ru vacancy", "activation_energy_eV": {"r²SCAN": 3.52, "PBEsol": 3.73, "RPBE": 3.27}}, "easiest_top_over_the_lowest_state_in_the_perfect_crystal_eV": {"r²SCAN": 3.16, "PBEsol": 3.38, "RPBE": 2.94}, "easiest_direction_less_the_perfect_crystal_eV": {"r²SCAN": -0.88, "PBEsol": -0.74, "RPBE": -1.05}, "with_the_segregation_energy_counted": {"about": "That difference plus the segregation energy is the change in the activation energy of the flux of Li, while it's dilute and in equilibrium with the perfect crystal. A strongly bound one soon fills its sites, and then gains less."}, "log10_rates": {"about": "The common logarithm of (kT/h) exp(−E/kT), per second, with that activation energy as E. The prefactor is assumed, and entropies and correlation are left out, so it may be off by a few powers of ten.", "at_100_C": {"easiest direction": {"r²SCAN": -34.7, "PBEsol": -37.5, "RPBE": -31.3, "spread": 6.2}, "perfect crystal": {"r²SCAN": -46.5, "PBEsol": -47.3, "RPBE": -45.5, "spread": 1.8}}, "at_400_C": {"easiest direction": {"r²SCAN": -13.2, "PBEsol": -14.8, "RPBE": -11.3, "spread": 3.5}, "perfect crystal": {"r²SCAN": -19.8, "PBEsol": -20.2, "RPBE": -19.2, "spread": 1.0}}}}, "structures": {"of": "Li in place of Ru, with one Ru vacancy, at the boundary, relaxed in r²SCAN", "cell_A": [[9.3673, 5.0477, 0.0], [0.0, 10.0955, 0.0], [0.0, 0.0, 25.3809]], "boundary_at_z_A": 12.69, "symbols": "Ru Ru Ru Ru Ru Ru Ru Ru Ru Ru Ru Ru Ru Ru Ru Ru Ru Ru Ru Ru Ru Ru Ru Ru Ru Ru Ru Ru Ru Ru Ru Ru Ru Ru Ru Ru Ru Ru Ru Ru Ru Ru Ru Ru Ru Ru Ru Ru Ru Ru Ru Ru Ru Ru Ru Ru Ru Ru Ru Ru Ru Ru Ru Ru Ru Ru Ru Ru Ru Ru Ru Ru Ru Ru Ru Ru Ru Ru Ru Ru Ru Ru Ru Ru Ru Ru Ru Ru Ru Ru Ru Ru Ru Ru Ru Ru Ru Ru Ru Ru Ru Ru Ru Ru Ru Ru Ru Ru Ru Ru Ru Ru Ru Ru Ru Ru Ru Ru Ru Ru Ru Ru Ru Ru Ru Ru Ru Ru Ru Ru Ru Ru Ru Ru Ru Ru Ru Ru Ru Ru Ru Ru Ru Ru Ru Ru Ru Ru Ru Ru Ru Ru Ru Ru Ru Ru Ru Ru Ru Ru Ru Ru Ru Ru Ru Ru Ru Ru Ru Ru Ru Ru Ru Ru Li", "lowest_form_A": [[0.76, 2.33, 0.0], [1.58, 4.86, 0.0], [3.11, 3.06, 1.25], [3.92, 0.54, 1.25], [3.11, 3.06, 24.13], [3.92, 0.54, 24.13], [0.76, 7.38, 0.0], [1.58, 9.9, 0.0], [3.11, 8.11, 1.25], [3.92, 5.59, 1.25], [3.11, 8.11, 24.13], [3.92, 5.59, 24.13], [5.45, 7.38, 0.0], [6.26, 9.9, 0.0], [7.79, 8.11, 1.25], [8.6, 5.59, 1.25], [7.79, 8.11, 24.13], [8.6, 5.59, 24.13], [5.45, 12.43, 0.0], [6.26, 14.95, 0.0], [7.79, 13.16, 1.25], [8.6, 10.64, 1.25], [7.79, 13.16, 24.13], [8.6, 10.64, 24.13], [1.58, 1.25, 2.33], [0.76, 3.77, 2.33], [3.91, 1.97, 3.51], [3.12, 4.5, 3.51], [1.56, 2.69, 4.63], [0.78, 0.17, 4.63], [3.9, 3.43, 5.8], [3.12, 0.91, 5.79], [0.77, 1.62, 6.91], [1.56, 4.14, 6.92], [3.12, 2.35, 8.09], [3.9, 4.88, 8.08], [0.8, 3.08, 9.23], [1.57, 0.56, 9.2], [3.9, 1.28, 10.36], [3.09, 3.8, 10.38], [0.74, 4.52, 11.44], [3.97, 2.65, 12.71], [3.14, 0.19, 12.71], [0.77, 4.47, 13.94], [3.08, 3.79, 15.0], [3.9, 1.28, 15.03], [0.81, 3.07, 16.14], [1.58, 0.56, 16.18], [3.12, 2.35, 17.3], [3.9, 4.87, 17.3], [0.78, 1.62, 18.47], [1.56, 4.14, 18.46], [3.91, 3.43, 19.59], [3.12, 0.91, 19.59], [1.56, 2.69, 20.75], [0.78, 0.17, 20.75], [3.91, 1.97, 21.87], [3.12, 4.5, 21.87], [0.76, 3.77, 23.05], [1.58, 1.25, 23.05], [1.58, 6.3, 2.33], [0.76, 8.82, 2.33], [3.9, 7.02, 3.51], [3.12, 9.54, 3.51], [1.56, 7.74, 4.63], [0.78, 5.22, 4.63], [3.9, 8.48, 5.79], [3.12, 5.94, 5.8], [0.78, 6.67, 6.92], [1.56, 9.2, 6.94], [3.12, 7.4, 8.08], [3.9, 9.93, 8.07], [0.77, 8.12, 9.19], [1.57, 5.59, 9.2], [3.91, 6.31, 10.37], [3.1, 8.84, 10.37], [1.57, 7.04, 11.44], [0.81, 9.56, 11.48], [3.92, 7.74, 12.69], [3.1, 5.21, 12.69], [1.57, 7.04, 13.94], [0.83, 9.59, 13.9], [3.11, 8.83, 15.02], [3.91, 6.3, 15.01], [0.78, 8.12, 16.18], [1.57, 5.59, 16.18], [3.13, 7.4, 17.3], [3.91, 9.93, 17.32], [0.79, 6.67, 18.46], [1.56, 9.2, 18.44], [3.91, 8.47, 19.59], [3.12, 5.94, 19.58], [1.56, 7.74, 20.75], [0.78, 5.22, 20.75], [3.91, 7.02, 21.87], [3.12, 9.54, 21.87], [0.76, 8.82, 23.05], [1.58, 6.3, 23.05], [6.26, 6.3, 2.33], [5.44, 8.82, 2.33], [8.59, 7.02, 3.51], [7.8, 9.54, 3.51], [6.24, 7.74, 4.63], [5.46, 5.22, 4.63], [8.59, 8.48, 5.79], [7.8, 5.95, 5.79], [5.47, 6.66, 6.92], [6.25, 9.19, 6.92], [7.81, 7.4, 8.07], [8.59, 9.92, 8.08], [5.46, 8.12, 9.19], [6.27, 5.6, 9.2], [8.59, 6.32, 10.37], [7.79, 8.85, 10.37], [6.26, 7.04, 11.45], [5.44, 9.56, 11.44], [8.54, 7.78, 12.7], [7.79, 5.26, 12.69], [6.26, 7.04, 13.94], [5.44, 9.55, 13.94], [7.79, 8.84, 15.02], [8.61, 6.31, 15.02], [5.46, 8.12, 16.19], [6.28, 5.6, 16.18], [7.81, 7.4, 17.32], [8.6, 9.91, 17.3], [5.47, 6.66, 18.46], [6.25, 9.19, 18.47], [8.59, 8.48, 19.59], [7.81, 5.95, 19.59], [6.24, 7.74, 20.75], [5.46, 5.22, 20.75], [8.59, 7.02, 21.87], [7.8, 9.54, 21.87], [5.44, 8.82, 23.05], [6.26, 6.3, 23.05], [6.26, 11.34, 2.33], [5.45, 13.87, 2.33], [8.59, 12.07, 3.51], [7.8, 14.59, 3.51], [6.25, 12.79, 4.63], [5.46, 10.27, 4.63], [8.59, 13.53, 5.79], [7.8, 11.0, 5.79], [5.46, 11.72, 6.91], [6.25, 14.24, 6.91], [7.8, 12.44, 8.08], [8.59, 14.97, 8.07], [5.46, 13.18, 9.2], [6.23, 10.65, 9.2], [8.6, 11.37, 10.38], [7.8, 13.89, 10.37], [6.26, 12.09, 11.44], [5.46, 14.61, 11.45], [8.6, 12.82, 12.7], [7.76, 10.3, 12.69], [6.27, 12.09, 13.94], [5.47, 14.6, 13.93], [7.8, 13.88, 15.02], [8.62, 11.35, 15.0], [5.47, 13.18, 16.19], [6.23, 10.64, 16.18], [7.81, 12.43, 17.3], [8.59, 14.97, 17.31], [5.47, 11.71, 18.47], [6.25, 14.23, 18.47], [8.59, 13.52, 19.59], [7.81, 11.0, 19.59], [6.25, 12.79, 20.75], [5.47, 10.26, 20.75], [8.59, 12.07, 21.87], [7.8, 14.59, 21.87], [5.45, 13.87, 23.05], [6.26, 11.34, 23.06], [1.52, 2.03, 11.83]], "top_of_the_easiest_route_A": [[0.76, 2.33, 0.0], [1.58, 4.86, 0.0], [3.11, 3.06, 1.25], [3.92, 0.54, 1.25], [3.11, 3.06, 24.13], [3.92, 0.54, 24.13], [0.76, 7.38, 0.0], [1.58, 9.9, 0.0], [3.11, 8.11, 1.25], [3.92, 5.59, 1.25], [3.11, 8.11, 24.13], [3.92, 5.59, 24.13], [5.45, 7.38, 0.0], [6.26, 9.9, 0.0], [7.79, 8.11, 1.25], [8.6, 5.59, 1.25], [7.79, 8.11, 24.13], [8.6, 5.59, 24.13], [5.45, 12.43, 0.0], [6.26, 14.95, 0.0], [7.79, 13.16, 1.25], [8.6, 10.64, 1.25], [7.79, 13.16, 24.13], [8.6, 10.64, 24.13], [1.58, 1.25, 2.33], [0.76, 3.77, 2.33], [3.9, 1.97, 3.51], [3.11, 4.5, 3.51], [1.55, 2.69, 4.64], [0.77, 0.17, 4.63], [3.89, 3.43, 5.8], [3.11, 0.91, 5.79], [0.76, 1.62, 6.92], [1.54, 4.14, 6.92], [3.1, 2.35, 8.09], [3.88, 4.87, 8.07], [0.77, 3.09, 9.24], [1.55, 0.55, 9.18], [3.89, 1.26, 10.36], [3.08, 3.81, 10.37], [0.72, 4.51, 11.49], [3.88, 2.7, 12.74], [3.09, 0.19, 12.72], [1.28, 3.38, 13.69], [3.23, 3.83, 15.1], [3.92, 1.27, 15.04], [0.8, 3.09, 16.18], [1.59, 0.56, 16.19], [3.14, 2.34, 17.31], [3.94, 4.88, 17.34], [0.8, 1.63, 18.45], [1.58, 4.14, 18.47], [3.92, 3.43, 19.6], [3.14, 0.91, 19.6], [1.57, 2.69, 20.75], [0.8, 0.17, 20.75], [3.92, 1.97, 21.88], [3.13, 4.5, 21.87], [0.77, 3.78, 23.05], [1.58, 1.25, 23.05], [1.58, 6.3, 2.33], [0.76, 8.82, 2.33], [3.9, 7.02, 3.51], [3.11, 9.54, 3.51], [1.55, 7.74, 4.63], [0.77, 5.22, 4.63], [3.89, 8.47, 5.79], [3.11, 5.94, 5.8], [0.77, 6.66, 6.92], [1.54, 9.19, 6.94], [3.1, 7.4, 8.08], [3.88, 9.93, 8.07], [0.75, 8.11, 9.19], [1.54, 5.58, 9.22], [3.89, 6.31, 10.37], [3.08, 8.84, 10.37], [1.55, 7.03, 11.44], [0.78, 9.53, 11.46], [3.92, 7.76, 12.69], [3.08, 5.18, 12.7], [1.57, 7.02, 13.95], [0.85, 9.57, 13.9], [3.1, 8.82, 15.01], [3.93, 6.33, 15.02], [0.78, 8.11, 16.18], [1.57, 5.58, 16.12], [3.14, 7.39, 17.3], [3.93, 9.91, 17.31], [0.81, 6.67, 18.45], [1.58, 9.2, 18.43], [3.92, 8.48, 19.59], [3.13, 5.96, 19.6], [1.57, 7.74, 20.75], [0.79, 5.21, 20.75], [3.92, 7.02, 21.87], [3.13, 9.54, 21.87], [0.77, 8.82, 23.05], [1.58, 6.3, 23.05], [6.26, 6.3, 2.33], [5.44, 8.82, 2.33], [8.58, 7.02, 3.51], [7.8, 9.54, 3.51], [6.23, 7.74, 4.63], [5.45, 5.21, 4.63], [8.57, 8.48, 5.79], [7.79, 5.95, 5.79], [5.45, 6.66, 6.92], [6.23, 9.19, 6.91], [7.79, 7.4, 8.06], [8.57, 9.92, 8.08], [5.44, 8.12, 9.19], [6.25, 5.59, 9.2], [8.56, 6.3, 10.36], [7.76, 8.84, 10.36], [6.22, 7.02, 11.43], [5.43, 9.56, 11.44], [8.53, 7.75, 12.64], [7.78, 5.24, 12.67], [6.28, 7.04, 13.93], [5.45, 9.56, 13.93], [7.83, 8.86, 15.01], [8.64, 6.32, 14.98], [5.51, 8.13, 16.17], [6.3, 5.61, 16.17], [7.84, 7.41, 17.31], [8.61, 9.92, 17.3], [5.49, 6.67, 18.46], [6.27, 9.2, 18.47], [8.6, 8.48, 19.59], [7.82, 5.96, 19.59], [6.26, 7.74, 20.75], [5.48, 5.22, 20.75], [8.6, 7.02, 21.87], [7.81, 9.55, 21.87], [5.45, 8.82, 23.05], [6.27, 6.3, 23.06], [6.26, 11.34, 2.33], [5.44, 13.87, 2.33], [8.58, 12.07, 3.51], [7.8, 14.59, 3.51], [6.24, 12.79, 4.63], [5.45, 10.26, 4.63], [8.58, 13.52, 5.79], [7.79, 11.0, 5.79], [5.44, 11.71, 6.91], [6.23, 14.23, 6.91], [7.78, 12.44, 8.08], [8.57, 14.97, 8.07], [5.44, 13.17, 9.2], [6.21, 10.64, 9.2], [8.58, 11.37, 10.38], [7.77, 13.88, 10.37], [6.23, 12.07, 11.45], [5.42, 14.59, 11.46], [8.6, 12.81, 12.71], [7.76, 10.29, 12.68], [6.26, 12.09, 13.94], [5.47, 14.61, 13.94], [7.82, 13.88, 15.02], [8.63, 11.38, 15.0], [5.49, 13.18, 16.2], [6.24, 10.65, 16.17], [7.83, 12.44, 17.3], [8.61, 14.98, 17.3], [5.48, 11.72, 18.47], [6.27, 14.24, 18.47], [8.61, 13.52, 19.58], [7.82, 11.0, 19.59], [6.26, 12.79, 20.75], [5.47, 10.26, 20.75], [8.6, 12.07, 21.87], [7.81, 14.59, 21.87], [5.45, 13.87, 23.05], [6.27, 11.35, 23.05], [1.52, 1.93, 11.55]]}, "run_times": ["search for forms and paths on the learned potential PET-MAD, 26 runs (95 to 177 atoms): 2 to 1,159 s each on 8 vCPUs (AMD EPYC, Intel Xeon).", "search for forms and paths on the learned potential PET-MAD, 2 runs (175 to 177 atoms): 1,175 to 2,727 s each on 16 vCPUs (AMD EPYC, Intel Xeon).", "force constants on the learned potential PET-MAD, from which DFT's optimiser starts, 33 runs (175 to 177 atoms): 46 to 201 s each on 8 vCPUs (AMD EPYC, Intel Xeon).", "r²SCAN relaxations of forms, paths and saddles in the DFT code, 40 runs (175 to 177 atoms): 13 to 89 s each on one H100.", "r²SCAN single point, with a search for lower electronic states, in the DFT code, 23 runs (175 to 177 atoms): 61 to 84 s each on one H100.", "PBEsol stresses of the perfect crystal, for its lattice, in the DFT code (2 atoms): 13 s on 16 vCPUs (AMD EPYC).", "PBEsol single point, with a search for lower electronic states, in the DFT code, 10 runs (175 to 177 atoms): 28 to 40 s each on one H100.", "RPBE stresses of the perfect crystal, for its lattice, in the DFT code (2 atoms): 13 s on 16 vCPUs (AMD EPYC).", "RPBE single point, with a search for lower electronic states, in the DFT code, 11 runs (175 to 177 atoms): 27 to 36 s each on one H100.", "r²SCAN relaxations of forms, paths and saddles in the DFT code (175 atoms): 1,597 s on 16 vCPUs (AMD EPYC 9755).", "r²SCAN single point, with a search for lower electronic states, in the DFT code (176 atoms): 61 s on one H200.", "PBEsol single point, with a search for lower electronic states, in the DFT code (176 atoms): 31 s on one H200.", "r²SCAN relaxations of forms, paths and saddles in the DFT code, 12 runs (95 to 97 atoms): 224 to 643 s each on 8 vCPUs (AMD EPYC 9755).", "r²SCAN single point, with a search for lower electronic states, in the DFT code, 9 runs (95 to 97 atoms): 676 to 1,636 s each on 8 vCPUs (AMD EPYC, AMD EPYC 9755).", "PBEsol single point, with a search for lower electronic states, in the DFT code, 7 runs (95 to 97 atoms): 238 to 527 s each on 8 vCPUs (AMD EPYC, AMD EPYC 9755).", "RPBE single point, with a search for lower electronic states, in the DFT code, 7 runs (95 to 97 atoms): 251 to 554 s each on 8 vCPUs (AMD EPYC, AMD EPYC 9755)."]}